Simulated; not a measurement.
{"material": "AlN with In on 8.33% of the cation sites, as a (0001) film at -3% biaxial strain", "series": ["AlN with 4 X on cation sites, in a cell of 48 formula units, as a film at -3% strain: the element X changes", "AlN with 4 In on cation sites, in a cell of 48 formula units, as a film: the strain changes", "AlN with n In on cation sites, in a cell of 48 formula units, as a film at -3% strain: the number n changes"], "method": "Plane-wave PAW DFT in our DFT code, with static nuclei, in a neutral periodic cell of 48 formula units, Al44In4N48. Structures were searched with the learned potential PET-MAD, which also proposed the steps, and relaxed on r²SCAN+rVV10's forces at the k-point (¼, ¼, ¼). Values in r²SCAN, PBEsol and LDA are each relaxed again in that functional, on its own lattice, and HSE06's are single points on the r²SCAN+rVV10 structures. Energies, gaps and charges are taken on four k-points that include Γ, after a search for lower electronic states, which also tries spin in the main method, and in the others if the gap is narrow. A gap is between the last filled and the first empty level there, a defect's included. The smooth cutoff is centred at 570 eV, or 510 eV in HSE06. The film is a bulk cell with no surfaces, whose plane is held at this strain from the same composition's stress-free wurtzite phase (positive is tensile). Its height is free. The cations are in one fixed quasi-random arrangement. Coordinations are Hoppe's effective ones, with their weighted bond lengths. The dopants' and vacancies' sites aren't searched again in the reversed state, so it can differ in energy. Uniform reversal is a climbing elastic band on which the columns of atoms along c are held in step. The atoms are otherwise free. A barrier is its top over the starting state. That top wasn't tested for a second unstable direction, so a lower way may lie beside it. The polarisation is half the charge that a reversal moves along c, by Berry phases. Those phases, and the images' and the reversed state's energies, are at (¼, ¼, ¼). The steepest slope is the field along c at which the band's own path would run downhill throughout. Nothing is relaxed in a field, so it only estimates the intrinsic coercive field. Real films switch by nuclei and moving walls, at lower fields. The free path holds no atoms, and its barrier depends on the cell's size. It was searched with PET-MAD, on which its way between the saddles rests. The other methods have only the saddle that is highest in the main one.", "known_errors": ["The checks against measurements give mean differences, for r²SCAN+rVV10 unless another method is named. Our marks were set beforehand. A value's is in brackets, and changes between compositions or stresses have to be within 50% of their size, with 80% going the right way.", "The polarisation, against the remanent one of AlScN, AlBN, AlYN, AlGdN, GaScN and ZnMgO films: 7% off on 15 values (mark 10%); the changes are 37% off; 6 of 6 go the right way. This met our marks.", "The steepest slope of a uniform reversal's energy against its polarisation, in stress-free cells, against alloy films' coercive fields: 4.0 times as large on 9 values (mark 50%). This missed our marks. In clamped AlScN it's 6 times. Films switch by nuclei and moving walls.", "That slope's relative changes, against those of coercive fields: the changes are 39% off; 12 of 14 go the right way. This met our marks.", "Barriers have no measured values. Other dopants weren't checked, nor the effects of vacancies.", "VASP's r²SCAN+rVV10 differs by 1% on 6 barriers (of 228 meV per formula unit on average).", "In undoped crystals, on 24 barriers (of 409 meV per formula unit on average), the differences from the RPA are 3% for r²SCAN+rVV10, 4% for r²SCAN, 8% for PBEsol, 4% for LDA and 2% for HSE06.", "The free path is searched twice, the second time harder, and the lower sound one is kept. ", "Our DFT code warns that the Berry phases' mesh is coarse, but 2×2×4 k-points changed 7 polarisations by 0.2% at most.", "Another quasi-random arrangement of the dopants changed 12 uniform barriers by 4% on average, and 19 meV per formula unit at most."], "starting_state": {"r²SCAN+rVV10": {"a_A": 3.044, "c_A": 5.119, "c_over_a": 1.682, "mean_u": 0.3728, "least_and_most_buckling_of_a_column_A": [0.55, 0.7], "volume_per_cation_site_A3": 20.54, "by_element": {"Al": {"coordination": 4.0, "bond_A": 1.866, "bader_charge_e": 2.5}, "In": {"coordination": 4.0, "bond_A": 2.077, "bader_charge_e": 1.55}, "N": {"coordination": 3.9, "bond_A": 1.874, "bader_charge_e": -2.42}}, "mean_stress_in_the_plane_GPa": -15.6}, "gap_eV": {"r²SCAN+rVV10": 4.26, "HSE06": 5.06}}, "uniform_reversal": {"by the layered hexagonal structure": {"motion": "Each buckled layer flattens, and buckles the other way.", "barrier_meV_per_formula_unit": {"r²SCAN+rVV10": 732.0, "r²SCAN": 722.3, "PBEsol": 694.7, "LDA": 720.5, "HSE06": 722.6}, "polarisation_uC_per_cm2": {"r²SCAN+rVV10": 147.2, "r²SCAN": 146.7, "PBEsol": 146.6, "LDA": 149.3}, "steepest_slope_as_a_field_there_and_back_MV_per_cm": {"r²SCAN+rVV10": [57.2, 57.1], "r²SCAN": [59.8, 57.8], "PBEsol": [53.4, 53.1], "LDA": [56.2, 55.8]}, "reversed_state's_energy_meV_per_formula_unit": {"r²SCAN+rVV10": 0.1, "r²SCAN": 0.1, "PBEsol": 0.0, "LDA": 0.0}, "r²SCAN+rVV10": {"anions'_mean_travel_against_the_cations_A": 1.302, "effective_charge_of_an_anion_over_that_travel_e": -2.9, "images": {"charge_switched_uC_per_cm2": [0.0, 2.6, 10.8, 28.2, 57.5, 97.0, 146.4, 197.6, 236.5, 265.7, 283.3, 291.7, 294.4], "energy_meV_per_formula_unit": [0.0, 10.1, 54.2, 163.0, 377.8, 617.7, 732.4, 609.2, 370.5, 157.9, 51.2, 9.7, 0.1], "largest_force_left_eV_per_A": 0.03}}, "top": {"r²SCAN+rVV10": {"a_A": 3.044, "c_A": 4.92, "c_over_a": 1.616, "mean_u": 0.4993, "least_and_most_buckling_of_a_column_A": [0.0, 0.01], "volume_per_cation_site_A3": 19.74, "by_element": {"Al": {"coordination": 3.2, "bond_A": 1.762, "bader_charge_e": 2.52}, "In": {"coordination": 3.1, "bond_A": 1.97, "bader_charge_e": 1.6}, "N": {"coordination": 3.1, "bond_A": 1.771, "bader_charge_e": -2.44}}, "mean_stress_in_the_plane_GPa": -48.4}, "gap_eV": {"r²SCAN+rVV10": 3.42, "HSE06": 4.16}}}}, "lowest_free_path_found": {"search": "PET-MAD relaxed 10 paths, towards 1 reversed state. The one that was kept, by its r²SCAN+rVV10 top, began as the route by the layered hexagonal structure, taken by single columns. It has 22 high summits in PET-MAD, of which r²SCAN+rVV10 refined 1.", "barrier_meV_per_formula_unit": {"r²SCAN+rVV10": 104.4, "r²SCAN": 99.3, "PBEsol": 102.8, "LDA": 107.6, "HSE06": 100.0}, "r²SCAN+rVV10": {"barrier_eV_per_cell": 5.01, "barrier_over_the_lowest_uniform_one": 0.14, "columns_at_the_top": {"under a fifth of the way": 10, "on their way": 1, "over four fifths of the way": 13}}, "top": {"r²SCAN+rVV10": {"a_A": 3.044, "c_A": 5.239, "c_over_a": 1.721, "mean_u": 0.5183, "least_and_most_buckling_of_a_column_A": [-0.73, 0.77], "volume_per_cation_site_A3": 21.02, "by_element": {"Al": {"coordination": 3.9, "bond_A": 1.857, "bader_charge_e": 2.5}, "In": {"coordination": 4.0, "bond_A": 2.074, "bader_charge_e": 1.57}, "N": {"coordination": 3.8, "bond_A": 1.866, "bader_charge_e": -2.43}}, "mean_stress_in_the_plane_GPa": -16.2}, "gap_eV": {"r²SCAN+rVV10": 3.98, "HSE06": 4.74}}}, "changes": {"from": "AlN with In on 8.33% of the cation sites, as a (0001) film at 0% biaxial strain", "the barrier to uniform reversal by the layered hexagonal structure, in meV per formula unit": {"r²SCAN+rVV10": 258.9, "r²SCAN": 245.7, "PBEsol": 258.1, "LDA": 271.4, "HSE06": 254.0, "methods_agree_on_the_sign": "yes"}, "the barrier on the lowest free path found, in meV per formula unit": {"r²SCAN+rVV10": 10.9, "r²SCAN": 10.0, "PBEsol": 11.2, "LDA": 12.0, "HSE06": 10.4, "methods_agree_on_the_sign": "yes"}, "the polarisation that reverses by the layered hexagonal structure, in μC/cm²": {"r²SCAN+rVV10": 14.7, "r²SCAN": 14.5, "PBEsol": 14.9, "LDA": 15.4, "methods_agree_on_the_sign": "yes"}}, "r²SCAN+rVV10_structure_at_the_top_by_the_layered_hexagonal_structure": {"cell_A": [[9.132, 0.0, 0.0], [0.0, 10.545, 0.0], [0.0, 0.0, 9.84]], "fractional_positions": {"Al": "0.9960 0.9962 0.9994; 0.1638 0.2499 0.9703; 0.0031 0.1698 0.2090; 0.1631 0.4207 0.1964; 0.9964 0.0054 0.4403; 0.1626 0.2517 0.4641; 0.0004 0.1656 0.7247; 0.1656 0.4136 0.7387; 0.9998 0.5044 0.9405; 0.1591 0.7503 0.9688; 0.0039 0.6603 0.2416; 0.1660 0.9117 0.2106; 0.9909 0.4956 0.5064; 0.1642 0.7504 0.4735; 0.0000 0.6694 0.7080; 0.1610 0.9179 0.7301; 0.3333 0.9952 0.9683; 0.5020 0.2489 0.9902; 0.3292 0.1664 0.1874; 0.5008 0.4152 0.2093; 0.5079 0.2458 0.4244; 0.3308 0.1631 0.7480; 0.3357 0.4983 0.9672; 0.5031 0.7531 0.9413; 0.3287 0.6688 0.1858; 0.4967 0.9225 0.2269; 0.5047 0.7503 0.5081; 0.3288 0.6699 0.7480; 0.5013 0.9201 0.7244; 0.6723 0.9941 0.9427; 0.8370 0.2457 0.9826; 0.6700 0.1578 0.1894; 0.8403 0.4165 0.1858; 0.6715 0.0098 0.5022; 0.8323 0.2529 0.4459; 0.6730 0.1669 0.7424; 0.8329 0.4109 0.7493; 0.6650 0.4991 0.9690; 0.8348 0.7516 0.9737; 0.8280 0.9193 0.2490; 0.6748 0.5007 0.4574; 0.8341 0.7502 0.4792; 0.6733 0.6672 0.7267; 0.8431 0.9180 0.6976", "In": "0.3311 0.0054 0.4769; 0.5013 0.4075 0.6890; 0.3278 0.5060 0.4531; 0.6621 0.6724 0.2181", "N": "0.9968 0.0013 0.2217; 0.1677 0.2553 0.1953; 0.9987 0.1697 0.4516; 0.1480 0.4116 0.4783; 0.0023 0.0030 0.7174; 0.1661 0.2473 0.7382; 0.0011 0.1614 0.9814; 0.1647 0.4184 0.9564; 0.9992 0.4987 0.2191; 0.1612 0.7446 0.2030; 0.0030 0.6619 0.4891; 0.1486 0.9103 0.4500; 0.9971 0.4998 0.7269; 0.1632 0.7536 0.7386; 0.9944 0.6667 0.9600; 0.1649 0.9167 0.9901; 0.3305 0.0023 0.2117; 0.5019 0.2445 0.2007; 0.3352 0.1906 0.4606; 0.5170 0.4132 0.4253; 0.3274 0.9972 0.7329; 0.5008 0.2243 0.7129; 0.3337 0.1646 0.9741; 0.4987 0.4125 0.9723; 0.3328 0.5012 0.1953; 0.4773 0.7622 0.2197; 0.3359 0.6891 0.4730; 0.5176 0.9146 0.5077; 0.3217 0.5069 0.7250; 0.5013 0.7478 0.7290; 0.3335 0.6689 0.9604; 0.5013 0.9189 0.9428; 0.6642 0.9954 0.2160; 0.8323 0.2497 0.2030; 0.6705 0.1677 0.4577; 0.8313 0.4150 0.4716; 0.6768 0.9997 0.7282; 0.8363 0.2482 0.7248; 0.6685 0.1618 0.9734; 0.8382 0.4130 0.9628; 0.6699 0.4884 0.1800; 0.8508 0.7558 0.2570; 0.6656 0.6630 0.4824; 0.8325 0.9215 0.4730; 0.6768 0.5039 0.7453; 0.8339 0.7530 0.6951; 0.6690 0.6698 0.9615; 0.8348 0.9140 0.9730"}}, "run_times": ["one route's r²SCAN+rVV10 relaxations and elastic bands in our DFT code, with starts and steps from PET-MAD (96 atoms): 2,530 s on 8 vCPUs (Intel Xeon).", "a search for paths with PET-MAD, and its r²SCAN+rVV10 saddles in our DFT code, 2 runs (96 atoms): 2,586 to 4,271 s each on 16 vCPUs (Intel Xeon).", "r²SCAN+rVV10 single points in our DFT code, with a search for lower electronic states and Bader charges (96 atoms): 270 s on 8 vCPUs (Intel Xeon).", "the phases, bands and saddle relaxed again in r²SCAN, in our DFT code, with steps from PET-MAD (96 atoms): 1,765 s on 8 vCPUs (Intel Xeon).", "r²SCAN single points in our DFT code, with a search for lower electronic states (96 atoms): 96 s on 8 vCPUs (Intel Xeon).", "the phases, bands and saddle relaxed again in PBEsol, in our DFT code, with steps from PET-MAD (96 atoms): 504 s on 8 vCPUs (Intel Xeon).", "PBEsol single points in our DFT code, with a search for lower electronic states (96 atoms): 102 s on 8 vCPUs (Intel Xeon).", "the phases, bands and saddle relaxed again in LDA, in our DFT code, with steps from PET-MAD (96 atoms): 474 s on 8 vCPUs (Intel Xeon).", "LDA single points in our DFT code, with a search for lower electronic states (96 atoms): 39 s on 8 vCPUs (Intel Xeon).", "HSE06 single points in our DFT code, with a search for lower electronic states (96 atoms): 1,093 s on 16 vCPUs (Intel Xeon).", "r²SCAN+rVV10 single points in our DFT code, with a search for lower electronic states and Berry phases (96 atoms): 311 s on 8 vCPUs (Intel Xeon).", "r²SCAN single points in our DFT code, with a search for lower electronic states and Berry phases (96 atoms): 205 s on 8 vCPUs (Intel Xeon).", "PBEsol single points in our DFT code, with a search for lower electronic states and Berry phases (96 atoms): 145 s on 8 vCPUs (Intel Xeon).", "LDA single points in our DFT code, with a search for lower electronic states and Berry phases (96 atoms): 156 s on 8 vCPUs (Intel Xeon)."]}